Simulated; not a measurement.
{"formula": "Mg3Cu4Zn2", "space_group": "C2/m", "property": "orbital make-up of the electronic states", "method": {"name": "r²SCAN, with Löwdin's projections of the states", "program": "our DFT code", "known_error": "In our tests on 61 crystals, our DFT code and VASP agreed within 0.05 eV on a centre and 1 point on a share nine times in ten, but another choice of orbitals often changes a share by 10 to 60% of itself, and typically moves a centre by 0.1 eV, or by 0.3 for an early metal's d and 0.7 for a metal's p."}, "notes": ["Our DFT code projects the states on free atoms' orbitals, made orthogonal by Löwdin's method, and our own script averages over energy, so counts and shares are approximate.", "A shell's centre is the mean energy of the middle 80% of its filled states, over all its element's atoms, and its marks are the means around their 10% and 90% points. Its count includes its share of the bonds, so a formally empty shell has one too.", "In our tests against measurement (in arXiv:1505.05245 and arXiv:2007.11150), r²SCAN put the d states of Zn and Cd 1.6 to 3.2 eV too high.", "Energies are from the Fermi level, and states are counted down to −12 eV, or −17 for Zn 3d. A shell may have gaps between its marks, so its centre is a mean and needn't be a level. Weight in a distant band can pull a mark far out, and the centre too.", "Densities of states are of both spins, and are converged to about 5%, except beside narrow peaks and in dips. Those at the Fermi level are averaged over about 0.1 eV, so beside a steep edge they take in its tail."], "caution": "Some of these results are doubtful; see the notes after them.", "values": {"filled_shells": {"Cu 3d": {"electrons_per_atom": 9.8, "centre_eV": -3.2, "lower_mark_eV": -4.2, "upper_mark_eV": -2.3}, "Zn 3d": {"electrons_per_atom": 10.0, "centre_eV": -7.58, "lower_mark_eV": -7.9, "upper_mark_eV": -7.2}}, "states_at_the_fermi_level_per_eV_per_atom": 0.36, "mean_states_per_eV_per_atom_in_ranges_from_the_fermi_level": {"−1.5 to 0 eV": 0.35, "−0.3 to 0 eV": 0.38, "0 to 0.3 eV": 0.34, "0 to 1.5 eV": 0.23}, "shares_at_the_fermi_level_percent": {"Cu 3d": 11, "the rest": 89}, "states_at_the_fermi_level_per_eV_per_atom_of_its_element": {"Cu 3d": 0.085, "Zn 3d": 0.007}}, "structure": {"cell": {"a": 8.652, "b": 5.022, "c": 12.068, "beta": 90.13}, "sites": [["Mg", "4i", 0.1665, 0, 0.4587], ["Mg", "4i", 0.1683, 0, 0.2131], ["Mg", "4i", 0.4995, 0, 0.1271], ["Cu", "4e", 0.25, 0.25, 0], ["Cu", "4i", 0.3336, 0, 0.665], ["Cu", "8j", 0.0832, 0.2498, 0.666], ["Zn", "2a", 0, 0, 0], ["Zn", "2d", 0, 0.5, 0.5], ["Zn", "4i", 0.1706, 0, 0.8309]], "relaxed_in": "r²SCAN", "starting_structure": "a guess, made by putting other elements into another crystal's structure, and relaxing or resizing it with learned potentials"}, "ground_state": {"method": "r²SCAN", "program": "our DFT code", "energy_above_hull_meV_per_atom": 0, "magnetic_order": "none"}, "notes_on_the_results": {"notes": ["Within 1.5 eV of the Fermi level the density of states, per eV and atom and averaged over about 0.1 eV, is highest (0.41) at −0.60 eV. Within 1.5 eV of the Fermi level it is lowest (0.14) at +0.65 eV.", "The rest of the states lies in shells that aren't named, such as most elements' outer s, or in no orbital, as between the atoms. At the Fermi level it is so large that the named shells are a poor description. Most metals' empty p shells aren't projected on, so their neighbours' counts and shares take in part of that weight."]}, "run_times": {"this_property": ["Our DFT code, r²SCAN single point with density of states (18 atoms, 192 k-points, 1,350-point k-mesh for the density of states): 60 s on 16 vCPUs (AMD EPYC)."]}}